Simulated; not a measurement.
{"formula": "SrZnOS", "space_group": "Pbca", "property": "spin–orbit splittings at the band edges", "method": {"name": "r²SCAN with spin–orbit coupling", "program": "dft", "known_error": "In our tests on 11 semiconductors with no atom heavier than tellurium, r²SCAN's split-off energies were typically 5% under the measured ones (in Carrier and Wei, arXiv:cond-mat/0403409), while its gaps are usually too narrow, and its spin splittings have had only one test against measurement (Sakano et al., arXiv:1205.3005)."}, "notes": ["The bands, and so the gap, were made self-consistent with spin–orbit coupling, with no atom moved.", "The crystal has an inversion, which with time reversal keeps every level twofold, so no band's spins are split.", "The remaining notes are on the crystal's structure and ground state.", "The gap in r²SCAN is typically 20 to 30% too narrow, by our tests."], "structure": {"cell": {"a": 5.968, "b": 7.808, "c": 13.395}, "sites": [["Sr", "8c", 0.2485, 0.1248, 0.098], ["Zn", "8c", 0.1747, 0.6248, 0.8169], ["O", "8c", 0.1548, 0.1249, 0.6954], ["S", "8c", 0.2493, 0.1254, 0.4169]], "relaxed_in": "r²SCAN", "starting_structure": "a calculated one from the Open Quantum Materials Database"}, "values": {"r²SCAN_gap_without_the_coupling_eV": 3.07, "r²SCAN_gap_with_the_coupling_eV": 3.06, "valence_top_at": "Γ", "conduction_bottom_at": "Γ", "valence_spin_splitting_meV": 0, "valence_spin_splitting_coefficient_α_eV_Å": 0, "conduction_spin_splitting_meV": 0, "conduction_spin_splitting_coefficient_α_eV_Å": 0}, "ground_state": {"method": "r²SCAN", "program": "dft", "energy_above_hull_meV_per_atom": 9, "magnetic_order": "none"}, "notes_on_the_results": {"notes": ["Without the coupling, neither edge is a threefold level that lies clear of the other bands, so no split-off energy is given.", "The remaining notes are on the crystal's structure and ground state.", "The crystal lies 9 meV per atom above another structure of this formula, one from OQMD in space group P6_3mc."]}, "run_times": {"this_property": ["r²SCAN+SOC single point with band energies (32 atoms, 18 k-points, with a search for the band edges over many further k-points): 87 s on 16 vCPUs (Intel Xeon)."]}}